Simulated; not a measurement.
{"formula": "MnPd6Sb", "space_group": "P4/mmm", "property": "electric field gradients and quadrupole couplings", "method": {"name": "r²SCAN", "program": "our DFT code", "known_error": "In our tests on 74 crystals, none a known magnet or with a U, 83 quadrupole couplings lay typically 10% from the measured ones, but small ones can be far off, and in four salts with nearly degenerate d orbitals Fe's Mössbauer splittings were mostly 1.6 to 3 times too large."}, "notes": ["The gradients are for atoms at rest. Vzz is the tensor's principal value of largest size. A coupling is the size of eQVzz/h, for the isotope's tabulated quadrupole moment Q (Stone, IAEA, INDC(NDS)-0833, 2021). A site's number counts its element's sites in the structure's order.", "Spin–orbit coupling is left out, which can move the gradients at and beside Sb. In our tests it moved some heavy elements' by next to nothing, and Bi's in Bi₂Se₃ by over half.", "The remaining notes are on the crystal's structure and ground state.", "r²SCAN can give a metal moments that are too large, or that the real one lacks, and can choose the wrong order."], "caution": "Some of these results are doubtful; see the notes after them.", "values": {"sites": {"Mn": {"Vzz_1e21_V_per_m2": -0.87, "asymmetry": 0.24, "isotope": "55Mn", "quadrupole_coupling_size_MHz": 6.98, "highest_NQR_line_MHz": 2.07}, "Pd1": {"Vzz_1e21_V_per_m2": -7.55, "asymmetry": 0.66, "isotope": "105Pd", "quadrupole_coupling_size_MHz": 120, "highest_NQR_line_MHz": 33.7}, "Pd2": {"Vzz_1e21_V_per_m2": -6.09, "asymmetry": 0.11, "isotope": "105Pd", "quadrupole_coupling_size_MHz": 97.2, "highest_NQR_line_MHz": 29.1}, "Sb": {"Vzz_1e21_V_per_m2": -0.18, "asymmetry": 0.29, "Vzz_axis": "at right angles to c (towards a neighbouring Pd)", "isotope": "121Sb", "quadrupole_coupling_size_MHz": 2.43, "highest_NQR_line_MHz": 0.716}}}, "structure": {"cell": {"a": 5.571, "c": 4.005}, "sites": [["Mn", "1a", 0, 0, 0], ["Pd", "2f", 0, 0.5, 0], ["Pd", "4k", 0.247, 0.247, 0.5], ["Sb", "1c", 0.5, 0.5, 0]], "relaxed_in": "r²SCAN", "starting_structure": "a calculated one from the Alexandria database"}, "ground_state": {"method": "r²SCAN", "program": "our DFT code", "energy_above_hull_meV_per_atom": 8, "magnetic_order": "antiferromagnetic"}, "notes_on_the_results": {"notes": ["At Sb, a coarser mesh of k-points changes the gradient by 19%.", "By Löwdin's projections, Sb's p orbital along the axis of Vzz holds 1.03 electrons, and the two across it 1.03 each on average. These counts move charge from anions to cations, so they compare only between sites with like neighbours, and to about 0.03 electron. In our tests an imbalance of under 0.2 electron followed the gradient poorly.", "The gradient at Pd1 and Pd2 is what is left of large parts that cancel. In our repeats of gradients over 0.3 × 10²¹ V/m² that passed our other checks, our DFT code's and VASP's sizes differed by over a quarter at 3 of 36 sites of Pd and 12 of 55 of Pt.", "At Mn, Pd1 and Pd2, a coarser mesh of k-points may change the gradient by up to a quarter, or by 0.04 × 10²¹ V/m² where it is small.", "The gradients are those of the magnetic state, whose order, uneven filling of the orbitals or slight distortion can give a site a gradient or an asymmetry that the structure's symmetry forbids. Where it makes a site's atoms differ, the largest is given. Vzz runs from −7.55 to −7.30 at Pd1. An NQR line leaves out the hyperfine field of that order, which would split it."]}, "run_times": {"this_property": ["Our DFT code, r²SCAN single point with electric field gradients, 2 runs (16 atoms, spin-polarised): 35 s (378 k-points) and 68 s (704 k-points) on 16 vCPUs (AMD EPYC).", "Our DFT code, r²SCAN single point (16 atoms, 448 k-points, spin-polarised): 56 s on 16 vCPUs (AMD EPYC).", "Together these used 42 vCPU-minutes."]}}